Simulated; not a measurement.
{"formula": "Li2ReCl6", "space_group": "Pnnm", "property": "effective masses", "method": {"name": "r²SCAN without spin–orbit coupling or phonons, as the bare bands' conductivity masses, averaged over each edge's carriers at 300 K", "program": "The DFT code and BoltzTraP2 26.3.1"}, "notes": ["A carrier's mass is the harmonic mean over directions.", "The distance to the next band is the least at one k-point, among the states within 0.1 eV of the edge.", "The masses are averaged over magnetic domains.", "Spin–orbit coupling on its heavy atoms can change the masses markedly.", "The moments are held in their order, which a real crystal may have lost at 300 K. Another order, even of nearly the same energy, can halve or double a heavy mass.", "The remaining notes are on the crystal's structure and ground state.", "With spin–orbit coupling a gap in r²SCAN is usually too narrow, so it needn't be nearer the real one than the gap without.", "The magnetic orders were compared without spin–orbit coupling, which is strong on Re, and can change which is lowest.", "r²SCAN can choose the wrong magnetic order, or give one to a crystal that really has none."], "caution": "Some of these results are doubtful; see the notes after them.", "values": {"electron_mass_mₑ": 12, "electron_masses_by_direction_mₑ": {"along c": 7.2, "along b": 16, "along a": 19}, "electron_density_of_states_mass_mₑ": 9.5, "effective_density_of_conduction_states_at_300_K_per_cm3": 7.4e+20, "distance_to_the_next_conduction_band_of_its_spin_eV": 0.0, "hole_mass_mₑ": 13, "hole_masses_by_direction_mₑ": {"along c": 7.1, "along a": 20, "along b": 27}, "hole_density_of_states_mass_mₑ": 7.6, "effective_density_of_valence_states_at_300_K_per_cm3": 5.2e+20, "distance_to_the_next_valence_band_of_its_spin_eV": 0.0}, "structure": {"cell": {"a": 5.923, "b": 6.261, "c": 10.597}, "sites": [["Li", "4e", 0, 0, 0.1772], ["Re", "2c", 0, 0.5, 0], ["Cl", "4g", 0.2278, 0.1906, 0], ["Cl", "8h", 0.2263, 0.6625, 0.1578]], "relaxed_in": "r²SCAN", "starting_structure": "a calculated one from the Alexandria database"}, "ground_state": {"method": "r²SCAN", "program": "dft", "energy_above_hull_meV_per_atom": 0, "magnetic_order": "antiferromagnetic"}, "notes_on_the_results": {"notes": ["The magnetic cell is twice as large as the crystal's primitive cell. That folds the bands, so the next band can be the same one, brought from another wavevector.", "The remaining notes are on the crystal's structure and ground state.", "Without a U, the gap in r²SCAN of a compound with moments on an open d shell can be several times too narrow."], "on_the_method": {"known_error": "We have no test on magnets or on bands as narrow as its electrons' and holes', whose masses depend strongly on the functional, and whose real carriers often hop as small polarons."}}, "run_times": {"this_property": ["r²SCAN single point with band energies, 7 runs (36 atoms, 60 k-points, spin-polarised): from 67 s (bands at 26 k-points) to 4.1 min (bands at 160 k-points) on 16 vCPUs (Intel Xeon), summing to 20 min.", "BoltzTraP2, band interpolation and Boltzmann transport (36 atoms, 24 bands, 264 irreducible k-points): 4 s on 4 vCPUs (AMD EPYC).", "Together these used 5.2 vCPU-hours."]}}